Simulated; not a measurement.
{"material": "amorphous SiO₂/largely crystalline HfO₂ with an oxide layer of 75% Al and 25% Ba", "family": "dipole layers between amorphous silica and largely crystalline hafnia", "design": {"dopant": "Ba", "codopant": "Al", "share": 75}, "added_cations_1e14_per_cm2": {"Al": 5.44, "Ba": 1.81}, "method": "Learned potentials made this structure. NEP89 quenched the two films, and PET-MAD relaxed them, and then, with every mass set to 25 u, melted the middle of the stack at 5000 K, held it at 3200 K for 4.5 ps, cooled it to 1400 K in 9 ps and then to 100 K, and relaxed it. r²SCAN at 500 eV (PAW, Γ point, dipole correction) then relaxed it for up to 12 steps, towards 0.12 eV/Å. Atoms tagged 0 stayed where the potentials put them, and those tagged 2 moved as one body. The undoped stacks' and crystalline oxides' values were calculated beforehand in the DFT code, with the same PAW files. A threshold shift is the vacuum step of a blank, which is the same stack with a layer of HfO₂, less this stack's.", "check_against_measurements": "This method missed its check: for six elements, differences between mean shifts were 0.32 V off, where 0.25 was allowed and predicting no change gives 0.44. That supports a large change's direction, and not its size. The other quantities are unchecked. Measured with Al alone, in other stacks: +40 mV for each 10¹⁴/cm² (Suarez-Segovia et al., IEEE Electron Device Letters), and +0.12 V for 0.56 nm of its oxide (Zheng et al., IEEE Transactions on Electron Devices, 2022). No measured shift was compared for Ba.", "limits": "There is no silicon channel, gate metal or fixed charge, and the layer was put at the interface by hand. The potentials have no explicit long-range electrostatics. PET-MAD's energies favour large dipoles more than r²SCAN's do, so it probably exaggerates differences between layers. The slab's free faces can set its gap. The melt's height is fixed by an assumed volume for each oxide, which the added thickness mostly repeats.", "note": "This is one small glass. Its step scatters from glass to glass by 0.6 to 1.2 V, depending on the layer, so only the mean of many is a prediction. A state's shares are as the DFT code divides it among the atoms, and another division would give other shares.", "zero_of_the_shifts": "The blank only adds HfO₂ to HfO₂, which should shift nothing, yet its vacuum step lies 0.26 ± 0.05 V from that of the stack with no layer, for an unknown cause. So the zero of these shifts is unsure by about that much, and those from the blank were mostly more negative than the measured ones.", "threshold_shift_of_all_cells_V": {"mean": -0.43, "standard_error": 0.08, "cells": 127, "mean_from_the_stack_with_no_layer": -0.165}, "r2SCAN": {"vacuum_step_hafnia_less_silica_eV": -2.359, "slab_gap_eV": 3.845, "highest_filled_state_shares": {"Si": 0.02, "O": 0.95, "Hf": 0.01, "Al": 0.0, "Ba": 0.01}, "lowest_empty_state_shares": {"Si": 0.0, "O": 0.39, "Hf": 0.61, "Al": 0.0, "Ba": 0.0}, "threshold_shift_V": 0.054, "largest_force_left_eV_per_angstrom": 0.102, "dopants": {"Al": {"effective_coordination_number": 4.38, "oxygen_bond_angstrom": 1.813, "share_of_its_oxygens_on_Si": 0.4, "share_of_its_oxygens_on_Hf": 0.72}, "Ba": {"effective_coordination_number": 5.42, "oxygen_bond_angstrom": 2.775, "share_of_its_oxygens_on_Si": 0.83, "share_of_its_oxygens_on_Hf": 0.5}}, "Si_O_Si_bridges": 38, "oxygens_on_one_Si": 20, "O_O_bonds": 0}, "structure_from_the_learned_potentials": {"cell_angstrom": [10.5, 10.5, 29.0], "elements": "Si O Si Si Si O O Si O O Si O O O O O Si O Si O O O O Si O Si Si O O O O Si O O O Si Si Si O O O Si Si Si Si O Si O O O O O O Si O O Si O O O O O O O O O Si O O Si O O Hf Hf O O O O Hf O Hf O O O O O O O Hf O O O O Hf Hf O O O Hf Hf O O Hf Hf O O O Hf O O O O O O O Hf Hf O Hf O O O O O O O O Hf O Hf O Hf Hf O O Hf O Hf O Hf O Hf Hf O O O O Al O Al Al Al O Al O O O O O Al O Ba Ba", "tags": "0001010000011000011101010110001101000011101101101010110000110100111010112122212111221112112122221221222122112211222122111122111212112112212211111111111111111111111", "positions_angstrom": [[4.517, 4.554, 6.278], [3.075, 4.313, 6.971], [4.161, 9.939, 6.295], [7.724, 9.803, 13.09], [8.043, 7.101, 6.361], [4.282, 0.805, 10.328], [4.951, 3.144, 5.621], [3.866, 0.668, 8.776], [1.1, 3.578, 8.638], [8.564, 9.489, 8.727], [5.426, 1.963, 6.638], [10.43, 10.067, 10.479], [9.389, 3.055, 13.066], [9.339, 2.092, 8.366], [1.422, 2.11, 6.531], [8.844, 5.83, 5.764], [1.598, 0.598, 7.111], [6.607, 8.752, 13.533], [3.563, 1.045, 11.766], [8.107, 9.659, 11.516], [9.036, 8.365, 6.423], [5.659, 6.266, 12.403], [6.899, 2.22, 7.204], [0.943, 7.08, 16.523], [2.257, 0.732, 8.59], [5.09, 6.732, 10.985], [9.067, 9.226, 10.27], [7.51, 6.721, 7.858], [4.508, 1.939, 7.992], [8.569, 0.456, 6.469], [9.328, 7.63, 10.519], [9.99, 6.717, 11.68], [5.689, 4.797, 7.385], [3.431, 4.681, 13.789], [2.621, 10.382, 6.076], [6.006, 6.187, 8.157], [9.541, 4.578, 6.48], [8.461, 1.982, 6.985], [3.513, 6.375, 10.673], [5.904, 6.099, 9.743], [9.383, 5.226, 11.759], [9.264, 9.726, 7.259], [2.581, 3.458, 13.238], [5.543, 8.028, 16.143], [1.624, 3.633, 7.085], [2.187, 8.77, 10.836], [1.208, 9.911, 11.46], [5.227, 0.574, 5.823], [8.86, 9.46, 14.259], [0.638, 4.596, 6.22], [1.282, 3.885, 12.344], [5.017, 7.252, 7.436], [9.69, 7.215, 13.187], [2.456, 7.288, 11.486], [9.304, 4.631, 8.113], [4.519, 5.859, 5.287], [5.155, 7.275, 5.81], [0.322, 10.137, 7.304], [1.96, 6.416, 15.506], [5.053, 8.369, 11.155], [6.736, 7.377, 5.426], [7.149, 8.208, 16.253], [4.384, 8.617, 5.388], [4.37, 9.854, 7.935], [0.104, 8.292, 15.75], [9.927, 3.149, 10.543], [10.213, 3.818, 11.967], [8.979, 3.137, 5.963], [0.808, 9.519, 12.964], [10.008, 3.449, 8.998], [4.216, 0.049, 12.879], [1.048, 6.52, 11.4], [3.657, 2.999, 22.193], [2.134, 6.825, 19.559], [8.9, 1.588, 21.708], [3.659, 1.627, 23.667], [1.909, 4.117, 21.891], [9.914, 0.455, 17.73], [0.158, 3.002, 22.188], [0.13, 2.785, 19.9], [5.554, 1.54, 19.53], [10.273, 3.229, 16.491], [5.405, 1.588, 21.707], [3.654, 6.886, 23.638], [2.99, 7.534, 13.003], [0.254, 7.859, 19.952], [7.167, 0.38, 19.52], [1.912, 9.374, 21.879], [5.421, 7.062, 19.469], [3.984, 5.629, 19.411], [7.157, 4.447, 23.711], [1.717, 4.953, 18.922], [3.654, 4.444, 23.713], [0.16, 8.257, 22.159], [5.405, 5.595, 23.277], [8.906, 4.114, 21.896], [10.447, 0.211, 20.169], [3.663, 9.683, 23.697], [8.91, 0.332, 23.285], [3.342, 9.57, 17.413], [5.405, 4.115, 21.901], [0.159, 4.447, 23.706], [7.16, 8.253, 22.163], [3.577, 3.955, 18.323], [0.156, 6.887, 23.631], [5.403, 6.842, 21.685], [4.5, 0.437, 18.226], [8.784, 7.01, 19.409], [5.414, 9.371, 21.882], [1.909, 6.846, 21.681], [10.411, 6.111, 17.334], [1.938, 2.502, 17.84], [7.154, 1.629, 23.668], [0.161, 9.684, 23.697], [0.159, 1.628, 23.658], [8.84, 1.366, 19.59], [3.661, 8.254, 22.161], [7.154, 6.887, 23.64], [10.487, 4.177, 18.21], [3.638, 8.107, 20.025], [6.78, 5.79, 18.714], [9.005, 5.021, 19.272], [8.901, 6.843, 21.682], [7.164, 9.684, 23.702], [7.163, 7.99, 20.064], [3.556, 2.482, 19.998], [1.921, 7.79, 17.704], [1.909, 5.595, 23.27], [9.708, 1.189, 15.201], [7.154, 3.001, 22.194], [2.314, 0.146, 16.148], [8.649, 9.626, 16.409], [8.907, 5.595, 23.272], [8.434, 2.871, 18.085], [9.208, 8.576, 18.147], [5.412, 0.333, 23.286], [1.913, 1.59, 21.706], [1.087, 1.709, 15.96], [8.909, 9.372, 21.88], [1.912, 0.333, 23.283], [7.372, 0.859, 13.368], [1.698, 1.433, 19.613], [4.682, 8.608, 13.07], [7.501, 0.67, 16.558], [3.79, 4.549, 16.53], [1.978, 0.82, 11.539], [2.067, 2.526, 14.497], [10.37, 8.575, 14.013], [7.212, 2.895, 20.178], [0.124, 9.529, 18.851], [8.639, 2.163, 16.475], [3.524, 5.681, 15.196], [5.582, 3.228, 18.342], [8.544, 1.973, 14.026], [4.65, 9.301, 15.608], [5.022, 6.772, 15.218], [7.652, 2.961, 15.199], [1.871, 10.106, 18.776], [4.907, 7.942, 17.678], [7.27, 4.075, 18.835], [3.662, 2.551, 12.377], [7.417, 5.72, 13.948], [5.278, 1.478, 15.202]]}, "structure_after_r2SCAN": {"cell_angstrom": [10.5, 10.5, 29.0], "elements": "Si O Si Si Si O O Si O O Si O O O O O Si O Si O O O O Si O Si Si O O O O Si O O O Si Si Si O O O Si Si Si Si O Si O O O O O O Si O O Si O O O O O O O O O Si O O Si O O Hf Hf O O O O Hf O Hf O O O O O O O Hf O O O O Hf Hf O O O Hf Hf O O Hf Hf O O O Hf O O O O O O O Hf Hf O Hf O O O O O O O O Hf O Hf O Hf Hf O O Hf O Hf O Hf O Hf Hf O O O O Al O Al Al Al O Al O O O O O Al O Ba Ba", "tags": "0001010000011000011101010110001101000011101101101010110000110100111010112122212111221112112122221221222122112211222122111122111212112112212211111111111111111111111", "positions_angstrom": [[4.517, 4.554, 6.278], [3.075, 4.313, 6.971], [4.161, 9.939, 6.295], [7.464, 10.131, 12.928], [8.043, 7.101, 6.361], [4.203, 0.91, 10.343], [4.951, 3.144, 5.621], [3.866, 0.668, 8.776], [1.1, 3.578, 8.638], [8.564, 9.489, 8.727], [5.426, 1.963, 6.638], [10.373, 9.931, 10.514], [9.566, 2.851, 13.023], [9.339, 2.092, 8.366], [1.422, 2.11, 6.531], [8.844, 5.83, 5.764], [1.598, 0.598, 7.111], [6.346, 9.093, 13.404], [3.398, 1.169, 11.732], [7.933, 9.891, 11.396], [9.036, 8.365, 6.423], [5.49, 6.462, 12.414], [6.899, 2.22, 7.204], [0.527, 7.582, 16.403], [2.257, 0.732, 8.59], [4.926, 6.761, 10.938], [8.936, 9.237, 10.289], [7.51, 6.721, 7.858], [4.508, 1.939, 7.992], [8.569, 0.456, 6.469], [9.004, 7.638, 10.663], [9.74, 6.813, 11.851], [5.689, 4.797, 7.385], [3.26, 4.888, 13.836], [2.621, 10.382, 6.076], [6.006, 6.187, 8.157], [9.541, 4.578, 6.48], [8.461, 1.982, 6.985], [3.329, 6.353, 10.732], [5.777, 6.1, 9.74], [9.22, 5.293, 12.104], [9.264, 9.726, 7.259], [2.443, 3.668, 13.228], [5.085, 8.656, 16.114], [1.624, 3.633, 7.085], [2.187, 8.814, 11.046], [1.122, 9.959, 11.525], [5.227, 0.574, 5.823], [8.574, 9.859, 14.109], [0.638, 4.596, 6.22], [1.208, 4.107, 12.272], [5.017, 7.252, 7.436], [9.431, 7.469, 13.291], [2.278, 7.26, 11.568], [9.304, 4.631, 8.113], [4.519, 5.859, 5.287], [5.155, 7.275, 5.81], [0.322, 10.137, 7.304], [1.49, 7.094, 15.24], [4.867, 8.402, 11.008], [6.736, 7.377, 5.426], [6.695, 8.779, 16.182], [4.384, 8.617, 5.388], [4.37, 9.854, 7.935], [-0.362, 8.836, 15.79], [9.797, 3.404, 10.545], [10.125, 3.917, 12.016], [8.979, 3.137, 5.963], [0.702, 9.672, 13.04], [10.008, 3.449, 8.998], [3.997, 0.138, 12.837], [0.793, 6.675, 11.477], [3.086, 3.617, 22.127], [1.591, 7.344, 19.52], [8.329, 2.206, 21.642], [3.088, 2.245, 23.602], [1.339, 4.735, 21.825], [9.285, 1.034, 17.787], [-0.413, 3.62, 22.123], [-0.398, 3.362, 19.785], [4.965, 2.174, 19.484], [9.81, 3.639, 16.388], [4.835, 2.206, 21.641], [3.084, 7.504, 23.572], [2.863, 7.418, 13.092], [-0.305, 8.446, 19.911], [6.594, 1.042, 19.456], [1.341, 9.991, 21.813], [4.859, 7.601, 19.426], [3.417, 6.181, 19.399], [6.587, 5.065, 23.646], [1.158, 5.507, 18.83], [3.083, 5.062, 23.648], [-0.41, 8.875, 22.094], [4.835, 6.213, 23.211], [8.335, 4.732, 21.831], [9.887, 0.812, 20.175], [3.092, 10.301, 23.632], [8.339, 0.95, 23.219], [2.836, 10.038, 17.486], [4.834, 4.733, 21.835], [-0.411, 5.065, 23.64], [6.589, 8.871, 22.098], [3.027, 4.595, 18.147], [-0.414, 7.505, 23.565], [4.832, 7.46, 21.619], [3.825, 0.966, 18.416], [8.2, 7.6, 19.396], [4.844, 9.989, 21.816], [1.339, 7.464, 21.615], [9.997, 6.488, 16.999], [1.496, 3.036, 17.724], [6.584, 2.247, 23.603], [-0.409, 10.302, 23.632], [-0.412, 2.246, 23.592], [8.299, 1.977, 19.514], [3.091, 8.872, 22.095], [6.584, 7.505, 23.574], [9.961, 4.73, 18.054], [3.08, 8.694, 19.925], [6.258, 6.36, 18.688], [8.535, 5.656, 19.125], [8.331, 7.461, 21.616], [6.593, 10.302, 23.637], [6.573, 8.593, 20.006], [2.991, 3.149, 19.961], [1.456, 8.218, 17.649], [1.338, 6.213, 23.204], [9.3, 1.463, 15.266], [6.584, 3.618, 22.128], [1.729, 0.513, 16.202], [8.241, 10.166, 16.32], [8.336, 6.212, 23.206], [7.873, 3.487, 17.925], [8.693, 9.108, 18.098], [4.842, 0.95, 23.22], [1.342, 2.208, 21.64], [0.693, 2.148, 15.899], [8.339, 9.99, 21.814], [1.342, 0.951, 23.217], [7.08, 1.19, 13.164], [1.189, 2.01, 19.538], [4.504, 8.682, 12.909], [7.024, 1.185, 16.396], [3.218, 5.435, 16.46], [1.827, 0.908, 11.464], [1.866, 2.795, 14.49], [10.059, 8.916, 14.03], [6.671, 3.546, 20.1], [-0.461, 10.11, 18.875], [8.201, 2.638, 16.374], [3.058, 6.342, 14.848], [5.019, 3.823, 18.219], [8.288, 2.215, 13.914], [4.231, 9.998, 15.791], [4.59, 7.508, 15.02], [7.414, 3.384, 14.915], [1.272, 10.639, 18.758], [4.416, 8.399, 17.613], [6.708, 4.642, 18.711], [3.496, 2.666, 12.413], [7.153, 6.109, 14.17], [4.928, 1.844, 14.895]]}, "run_times": ["melt and quench of 2 cells with the learned potential PET-MAD, 64 runs (163 atoms): 2,420 to 5,878 s each on 4 vCPUs (AMD EPYC, Intel Xeon).", "r²SCAN relaxation, 127 runs (163 atoms): 106 to 1,000 s each on 16 vCPUs (AMD EPYC, Intel Xeon).", "HSE06 single point, 4 runs (163 atoms): 404 to 1,352 s each on 16 vCPUs (AMD EPYC, Intel Xeon)."]}